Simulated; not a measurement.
{"formula": "Cs2NaYF6", "space_group": "Fm-3m", "property": "electric field gradients and quadrupole couplings", "method": {"name": "r²SCAN", "program": "dft", "known_error": "In our tests on 74 crystals, 83 quadrupole couplings of various elements lay typically 10% from the measured ones, and within 25% four times in five, though small ones can be far off."}, "notes": ["The gradients are for atoms at rest. Vzz is the tensor's principal value of largest size.", "The remaining notes are on the crystal's structure and ground state.", "The gap of a halide in r²SCAN is typically 25 to 35% too narrow, by our tests."], "values": {"sites": {"Cs": {"Vzz_1e21_V_per_m2": 0.0}, "Na": {"Vzz_1e21_V_per_m2": 0.0}, "Y": {"Vzz_1e21_V_per_m2": 0.0}, "F": {"Vzz_1e21_V_per_m2": 1.09, "asymmetry": 0.0, "Vzz_axis": "along ⟨100⟩ (along its bonds to Na and Y)"}}}, "structure": {"cell": {"a": 9.025}, "sites": [["Cs", "8c", 0.25, 0.25, 0.25], ["Na", "4a", 0, 0, 0], ["Y", "4b", 0.5, 0.5, 0.5], ["F", "24e", 0.2589, 0, 0]], "relaxed_in": "r²SCAN", "starting_structure": "a calculated one from the Materials Project"}, "ground_state": {"method": "r²SCAN", "program": "dft", "energy_above_hull_meV_per_atom": 0, "magnetic_order": "none"}, "notes_on_the_results": {"notes": ["Among the atoms of F, Vzz lies along 3 different directions.", "By Löwdin's projections, F's p orbital along the axis of Vzz holds 1.88 electrons, and the two across it 1.88 each on average. These counts move charge from anions to cations, so they compare only between sites with like neighbours, and to about 0.03 electron. In our tests an imbalance of under 0.2 electron followed the gradient poorly."]}, "run_times": {"this_property": ["r²SCAN single point with electric field gradients (10 atoms, 6×6×6 k-mesh): 3 s on 4 vCPUs (AMD EPYC).", "r²SCAN single point (10 atoms, 6×6×6 k-mesh): 5 s on 4 vCPUs (AMD EPYC).", "Together these used 32 vCPU-seconds."]}}